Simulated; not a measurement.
{"formula": "K2ScTe3O12", "space_group": "R-3m", "property": "magnetic ground state among collinear orders", "method": {"name": "r²SCAN", "program": "dft", "known_error": "On oxides and halides that come out as metals without a U in our tests, it told rightly whether a magnet has a net moment or is an antiferromagnet in 25 of 44, and gave moments to 32 of 38 that have no magnetic order. Its competing phases and elements may have used any of our builds. Put on one zero, their energies agreed within 0.13 meV per atom in nine of ten, but about one magnetic run in fifty ended in another state."}, "notes": ["The moments are spins alone, and a site's is that within a sphere whose radius is about 0.4 of its atom's shortest bond.", "A label such as O1 counts that element's sites, in the structure's order.", "The values with spin–orbit coupling rest on a further run, with no atom moved and the spins started along c. All the others leave it out.", "Without a U, r²SCAN can turn an insulating oxide or halide with moments into a metal.", "r²SCAN can give a metal moments that are too large, or that the real one lacks, and can choose the wrong order."], "caution": "Some of these results are doubtful; see the notes after them.", "structure": {"cell": {"a": 7.249, "c": 17.83}, "sites": [["K", "6c", 0, 0, 0.3691], ["Sc", "3a", 0, 0, 0], ["Te", "9d", 0.5, 0, 0.5], ["O", "18h", 0.1318, 0.8682, 0.187], ["O", "18h", 0.1379, 0.8621, 0.9357]], "relaxed_in": "r²SCAN", "starting_structure": "a calculated one from the Alexandria database"}, "values": {"magnetic_order": "ferromagnetic", "kind_of_order_is_decided_in_this_method": true, "net_moment_μB_per_formula_unit": 1.0, "magnetisation_T": 0.043, "site_moments_μB": {"O1": 0.05, "O2": 0.11}, "spin_polarisation_at_fermi_level_percent": -99, "whole_band_gap_of_the_insulating_spin_eV": 2.73, "with_spin_orbit": {"net_spin_moment_μB_per_formula_unit": 1.0}, "without_it_on_the_same_k_points": {"net_spin_moment_μB_per_formula_unit": 1.0}, "list_of_orders": [{"order": "parallel spins", "energy_meV_per_magnetic_atom": 0}, {"order": "no moments", "energy_meV_per_magnetic_atom": 4.4}]}, "ground_state": {"method": "r²SCAN", "program": "dft", "energy_above_hull_meV_per_atom": 38}, "notes_on_the_results": {"notes": ["By their coarse meshes of k-points, the list's energies can be several meV off.", "The polarisation is averaged over about 0.1 eV, and is negative since it favours the minority spin.", "This is the lowest state found from seven collinear starts. The list's distances and energies, per O, are from rougher runs with fewer k-points, on the structure relaxed from parallel spins. With the two compared states relaxed and with the full k-points, the best other state lies 4.0 meV per O higher.", "The ground state's Fermi level lies about 0.2 eV below a gap of about 2.4 eV, with 1 hole between them for every 18 atoms. It is a half-metal, with its gap in the majority spin."]}}